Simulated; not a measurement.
{"formula": "Zn2Al7", "space_group": "P-31m", "property": "optical response and colour of a metal", "method": {"name": "r²SCAN", "program": "dft", "known_error": "In our tests on 21 metals, its reflectance near 633 nm missed the measured one by 4 percentage points in the median, but by 19 to 28 in copper, TiN and AuAl₂, and in an earlier test by 38 in VN."}, "notes": ["The spectrum is that of independent particles, without local fields or spin–orbit coupling. The free electrons' damping isn't calculated, but taken as 0.1 eV. The transitions between bands are smeared by 0.1 eV, and their lifetimes, which would smooth peaks and dips, are left out.", "A reflectance is a flat surface's at normal incidence, and the colour is that of its mirror reflection in daylight. They and ε are means over polarisations. The film is free-standing and has that mean ε, and the sunlight is AM1.5G. The sphere is far smaller than the wavelength, and a value for a range is a mean over photon energy. The dip is the lowest clear local minimum from 390 to 750 nm, and its place is only rough.", "The lowest plasmon is taken as the first energy at which ε₁ rises through zero with an ε₂ under 2, or under 5 if that zero is sharp. The strongest peak of energy loss can lie far higher. Over 8 eV ε₁ often grazes zero, so the plasmon can be many eV wide, and another zero could have counted. Its energy hasn't been tested against measurement."], "values": {"unscreened_plasma_energy_of_free_electrons_eV": 11.13, "polarisation_of_plasmon_and_onset": "none, as they are those of the mean ε", "lowest_plasmon_eV": 15.67, "interband_onset_eV": null, "reflectance_percent": {"450 nm": 89, "550 nm": 87, "633 nm": 85, "650 nm": 85}, "permittivity_at_633_nm": {"ε1": -45, "ε2": 33}, "dip_in_reflectance": {"wavelength_nm": 720, "reflectance_percent": 84}, "interband_ε2": {"0.5 eV": 67, "0.75 eV": 78, "1 eV": 47, "1.25 eV": 27, "1.5 eV": 25, "2 eV": 30, "3 eV": 7.8, "5 eV": 1.4}, "plasmonic_quality_−ε1/ε2_at_633_nm": 1.4, "colour_CIELAB": {"L*": 95, "a*": -1, "b*": -1, "C*": 1}, "sunlight_absorbed_by_an_opaque_piece_percent": 10, "daylight_through_a_10_nm_film_percent": 8, "width_of_hyperbolic_range_eV": 0.0, "absorption_of_a_small_sphere_in_water_um2_per_um3": {"400 to 700 nm": 3.3, "700 to 1350 nm": 0.96}, "mean_interband_ε2_from_800_to_2500_nm": 49}, "structure": {"cell": {"a": 4.885, "c": 6.838}, "sites": [["Zn", "2c", "1/3", "2/3", 0], ["Al", "1a", 0, 0, 0], ["Al", "6k", 0.3347, 0, 0.3321]], "relaxed_in": "r²SCAN", "starting_structure": "a calculated one from the Alexandria database"}, "ground_state": {"method": "r²SCAN", "program": "dft", "energy_above_hull_meV_per_atom": 27, "magnetic_order": "none"}, "notes_on_the_results": {"notes": ["With the transitions between bands, the lowest plasmon lies at 15.67 eV, where the mean ε₁ rises through zero and ε₂, with the free electrons' part, is 0.18.", "Up to 8 eV, the mean ε₂ of the transitions between bands has a local peak of 35 at 1.8 eV. It is already over 1 at 0.3 eV, the lowest energy that is looked at, so no onset is given. A clear window, in which it stays under 1 just above the plasmon, is looked for only where the plasmon lies under 5 eV.", "The absorption of a small sphere of it in water has no strong, clear peak between 0.5 and 5 eV, but rises to 26 μm² per μm³ by 5 eV. The sphere's plasmon needs ε₁ near −3.5 and a small ε₂."]}, "run_times": {"this_property": ["r²SCAN single point with independent-particle optics (9 atoms, 375 k-points, 69 bands, k·p interpolation between the k-points): 74 s on 4 vCPUs (AMD EPYC)."]}}